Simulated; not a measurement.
{"material": "Pt(111) on Ga₂O₃(11−20) (corundum structure)", "family": "metal films on oxides and halides", "design": {"metal": "Pt(111)", "substrate": "alpha-Ga2O3(11-20)"}, "interface": "Pt(111) on Ga₂O₃(11−20) (corundum structure)", "metal_structure": "fcc", "model": "A clean film on a clean face, at 0 K. It is strained to a common cell with at least six of its atoms to a layer, and never to a smaller one or a multiple of that, even where the two lattices match, so it usually meets the face at many different sites. The work of adhesion is the work to part them, or twice the metal's surface energy if that is less. The contact angle follows from it by the Young–Dupré equation.", "method": "r²SCAN+rVV10 with PAW at 450 eV, in the DFT code. The learned potential PET-MAD searched for the face's reconstruction and the film's placing, and DFT relaxed the lowest that it found, with the ceramic's lower half held and the film's outer layers rigid. There is no dipole correction. Each material's crystal and surface energy, and an insulator's band edges, were calculated once beforehand, and aren't among this design's timed runs.", "check_against_measurements": {"summary": "The work of adhesion was compared with published wetting, mostly read at second hand (Harding 1970, Ogino 1973, Li 1992, Gladkikh 2015, and others). Nearly all is of liquid drops, whose works were divided by 0.78, the median ratio of the liquids' measured tensions to the calculated surface energies. On 46 pairs, changes were 0.73 J/m² off, against 0.84 for predicting none, but changes of substrate alone were no better than predicting none, and Fe, Co and Ni on silica came out about 1 J/m² too low. So the least change is supported only for a change of metal. A single contact angle, fitted to all pairs, does better, at 0.60. Pairs that reacted in the laboratory were left out, though some are allowed here, such as Ti on MgO. The angle was not scored, and the height and the barrier are unchecked. Three pairs that were found later, on Y₂O₃ and BaTiO₃, were missed by 0.4 to 0.6 J/m², and leave those figures nearly as they are. Only 16 of the listed crystals were compared, so the rest are unchecked, as are films of Sb, Bi and compounds.", "properties": {"work of adhesion": {"bar": "missed, with an error in a change of 0.73 J/m² where at most 0.45 was allowed, and 73% of signs right where 80% were needed", "least_change_taken_as_resolved": "0.8 J/m²"}}, "failed": {"a work of adhesion's change between two substrates": "an error in a change of 0.68 J/m², against a bar of 0.45 and 0.60 for predicting no change"}}, "work_of_adhesion_J_per_m2": 1.44, "work_to_part_J_per_m2": 1.44, "work_to_part_before_sides_relax_J_per_m2": 2.59, "work_to_part_by_PET_MAD_J_per_m2": 0.99, "given_back_as_sides_relax_J_per_m2": {"film": 0.15, "ceramic": 1.01}, "contact_angle_degrees": 108, "metal_surface_energy_J_per_m2": 2.1, "ceramic_surface_energy_mean_of_both_faces_J_per_m2": 1.89, "first_layer_above_highest_ceramic_atom_angstrom": 1.93, "first_layer_to_nearest_ceramic_atom": {"Pt–O": {"least_angstrom": 2.05, "mean_angstrom": 2.54, "film_atoms": 11, "film_atoms_near_the_least": 6, "near_means_within_angstrom": 0.35}, "Pt–Ga": {"least_angstrom": 2.44, "mean_angstrom": 3.01, "film_atoms": 11, "film_atoms_near_the_least": 4, "near_means_within_angstrom": 0.35}}, "in_the_top_angstrom_of_a_cell_of_the_bare_face": "3 O and 4 Ga", "area_angstrom2": 77.0, "film_principal_strains": [0.065, -0.0153], "angle_as_laid_between_film_shortest_in_plane_bond_and_face_shortest_repeat_degrees": 13.1, "k_mesh": [4, 3, 1], "electron_barrier_with_HSE06_edges_eV": 1.16, "ceramic_HSE06_gap_on_its_mesh_eV": 4.76, "barrier_range_over_the_middle_atoms_eV": 0.41, "barrier_definition": "The bulk's HSE06 conduction edge, lined up on the electrostatic potential at the slab's middle atoms, less the slab's r²SCAN+rVV10 Fermi level. The range is the span of those atoms' line-ups. That span is between single sites of a thin, relaxed slab, and isn't the mean's error. In 173 test designs the innermost atoms alone moved the mean by at most about 0.25 eV.", "bulk_HSE06_and_r2SCAN_edges_seconds_on_16_CPUs": 32, "structure_relaxed_by_PET_MAD": {"cell_angstrom": [[-7.277, 0.0, 0.0], [-0.951, -10.579, 0.0], [0.0, 0.0, 28.962]], "elements": ["O", "O", "O", "O", "O", "O", "Ga", "Ga", "Ga", "Ga", "Ga", "Ga", "Ga", "Ga", "O", "O", "O", "O", "O", "O", "O", "O", "O", "O", "O", "O", "Ga", "Ga", "Ga", "Ga", "Ga", "Ga", "Ga", "Ga", "O", "O", "O", "O", "O", "O", "O", "O", "O", "O", "O", "O", "Ga", "Ga", "Ga", "Ga", "Ga", "Ga", "Ga", "Ga", "O", "O", "O", "O", "O", "O", "O", "O", "O", "O", "O", "O", "Ga", "Ga", "Ga", "Ga", "Ga", "Ga", "Ga", "Ga", "O", "O", "O", "O", "O", "O", "Pt", "Pt", "Pt", "Pt", "Pt", "Pt", "Pt", "Pt", "Pt", "Pt", "Pt", "Pt", "Pt", "Pt", "Pt", "Pt", "Pt", "Pt", "Pt", "Pt", "Pt", "Pt", "Pt", "Pt", "Pt", "Pt", "Pt", "Pt", "Pt", "Pt", "Pt", "Pt", "Pt", "Pt", "Pt", "Pt", "Pt", "Pt", "Pt", "Pt", "Pt", "Pt", "Pt", "Pt"], "positions_angstrom": [[-3.161, -5.167, 5.504], [-3.637, -10.457, 5.504], [-4.638, -2.638, 5.604], [-5.114, -7.927, 5.604], [-7.274, -1.722, 5.5], [-7.749, -7.012, 5.5], [-3.145, -3.524, 6.456], [-3.62, -8.813, 6.456], [-1.111, -0.619, 6.34], [-1.587, -5.908, 6.34], [-4.193, -0.894, 6.15], [-4.668, -6.184, 6.15], [-6.481, -3.13, 6.355], [-6.956, -8.42, 6.355], [-2.872, -1.77, 7.215], [-3.348, -7.06, 7.215], [-1.137, -3.926, 6.819], [-1.613, -9.216, 6.819], [-5.792, -4.971, 6.999], [-6.267, -10.26, 6.999], [-5.823, -2.584, 8.026], [-6.298, -7.873, 8.026], [-0.752, -0.769, 8.222], [-1.228, -6.059, 8.222], [-3.361, -4.391, 8.183], [-3.837, -9.68, 8.183], [-6.316, -1.08, 8.942], [-6.791, -6.37, 8.942], [-5.109, -4.12, 8.854], [-5.585, -9.41, 8.854], [-1.414, -4.136, 8.789], [-1.889, -9.426, 8.789], [-2.652, -1.094, 8.963], [-3.128, -6.384, 8.963], [-4.425, -0.803, 9.644], [-4.901, -6.093, 9.644], [-6.966, -4.486, 9.644], [-7.441, -9.776, 9.644], [-2.057, -2.645, 9.865], [-2.533, -7.934, 9.865], [-2.328, -5.301, 10.453], [-1.838, -0.013, 10.472], [-4.676, -3.445, 10.694], [-5.158, -8.768, 10.7], [-6.684, -1.865, 10.712], [-7.204, -7.2, 10.678], [-2.922, -3.766, 11.379], [-3.397, -9.082, 11.453], [-1.152, -1.534, 11.396], [-1.658, -6.844, 11.385], [-4.794, -1.53, 11.341], [-5.336, -6.865, 11.328], [-6.51, -3.805, 11.45], [-7.039, -9.099, 11.473], [-3.104, -1.877, 12.146], [-3.631, -7.149, 12.114], [-1.015, -3.439, 12.106], [-1.516, -8.743, 12.241], [-5.972, -5.381, 12.286], [-6.376, -10.653, 12.355], [-5.776, -2.785, 13.204], [-6.225, -7.984, 13.14], [-0.795, -0.79, 13.133], [-1.33, -6.042, 13.056], [-3.31, -4.402, 13.329], [-3.777, -9.726, 13.308], [-6.278, -1.066, 13.774], [-6.8, -6.27, 13.755], [-4.892, -3.884, 14.52], [-5.489, -9.348, 14.289], [-1.445, -4.047, 13.827], [-1.953, -9.271, 14.086], [-2.632, -1.092, 13.822], [-3.315, -6.305, 13.742], [-5.28, -11.416, 14.647], [-5.011, -5.873, 14.645], [-7.366, -4.788, 14.829], [-7.466, -9.967, 14.681], [-1.887, -2.521, 14.793], [-2.512, -7.578, 14.798], [-5.312, -6.088, 16.765], [-7.569, -7.744, 16.896], [-7.442, -10.551, 16.747], [-5.892, -3.025, 16.696], [-10.193, -7.311, 16.802], [-10.009, -10.068, 16.552], [-9.483, -12.723, 16.734], [-8.001, -5.015, 16.806], [-5.148, -8.887, 16.67], [-12.208, -11.697, 16.711], [-10.669, -4.084, 16.754], [-4.89, -4.389, 19.012], [-6.989, -6.267, 19.039], [-6.648, -9.202, 19.044], [-6.321, -12.06, 18.986], [-9.58, -5.394, 18.92], [-9.209, -8.354, 19.041], [-8.874, -11.189, 18.933], [-7.49, -3.389, 18.992], [-11.719, -7.305, 19.003], [-11.411, -10.202, 18.993], [-11.056, -13.035, 18.986], [-4.334, -2.827, 21.196], [-6.492, -4.75, 21.196], [-6.089, -7.636, 21.196], [-5.687, -10.521, 21.196], [-9.051, -3.789, 21.196], [-8.649, -6.674, 21.196], [-8.247, -9.559, 21.196], [-7.845, -12.444, 21.196], [-11.209, -5.712, 21.196], [-10.806, -8.597, 21.196], [-10.404, -11.483, 21.196], [-5.504, -6.033, 23.462], [-7.662, -7.956, 23.462], [-7.26, -10.841, 23.462], [-5.906, -3.148, 23.462], [-10.221, -6.994, 23.462], [-9.819, -9.88, 23.462], [-9.417, -12.765, 23.462], [-8.064, -5.071, 23.462], [-5.102, -8.918, 23.462], [-11.977, -11.803, 23.462], [-10.624, -4.109, 23.462]]}, "structure_relaxed_by_DFT": {"cell_angstrom": [[-7.277, 0.0, 0.0], [-0.951, -10.579, 0.0], [0.0, 0.0, 28.962]], "elements": ["O", "O", "O", "O", "O", "O", "Ga", "Ga", "Ga", "Ga", "Ga", "Ga", "Ga", "Ga", "O", "O", "O", "O", "O", "O", "O", "O", "O", "O", "O", "O", "Ga", "Ga", "Ga", "Ga", "Ga", "Ga", "Ga", "Ga", "O", "O", "O", "O", "O", "O", "O", "O", "O", "O", "O", "O", "Ga", "Ga", "Ga", "Ga", "Ga", "Ga", "Ga", "Ga", "O", "O", "O", "O", "O", "O", "O", "O", "O", "O", "O", "O", "Ga", "Ga", "Ga", "Ga", "Ga", "Ga", "Ga", "Ga", "O", "O", "O", "O", "O", "O", "Pt", "Pt", "Pt", "Pt", "Pt", "Pt", "Pt", "Pt", "Pt", "Pt", "Pt", "Pt", "Pt", "Pt", "Pt", "Pt", "Pt", "Pt", "Pt", "Pt", "Pt", "Pt", "Pt", "Pt", "Pt", "Pt", "Pt", "Pt", "Pt", "Pt", "Pt", "Pt", "Pt", "Pt", "Pt", "Pt", "Pt", "Pt", "Pt", "Pt", "Pt", "Pt", "Pt", "Pt"], "positions_angstrom": [[-3.161, -5.167, 5.504], [-3.637, -10.457, 5.504], [-4.638, -2.638, 5.604], [-5.114, -7.927, 5.604], [-7.274, -1.722, 5.5], [-7.749, -7.012, 5.5], [-3.145, -3.524, 6.456], [-3.62, -8.813, 6.456], [-1.111, -0.619, 6.34], [-1.587, -5.908, 6.34], [-4.193, -0.894, 6.15], [-4.668, -6.184, 6.15], [-6.481, -3.13, 6.355], [-6.956, -8.42, 6.355], [-2.872, -1.77, 7.215], [-3.348, -7.06, 7.215], [-1.137, -3.926, 6.819], [-1.613, -9.216, 6.819], [-5.792, -4.971, 6.999], [-6.267, -10.26, 6.999], [-5.823, -2.584, 8.026], [-6.298, -7.873, 8.026], [-0.752, -0.769, 8.222], [-1.228, -6.059, 8.222], [-3.361, -4.391, 8.183], [-3.837, -9.68, 8.183], [-6.316, -1.08, 8.942], [-6.791, -6.37, 8.942], [-5.109, -4.12, 8.854], [-5.585, -9.41, 8.854], [-1.414, -4.136, 8.789], [-1.889, -9.426, 8.789], [-2.652, -1.094, 8.963], [-3.128, -6.384, 8.963], [-4.425, -0.803, 9.644], [-4.901, -6.093, 9.644], [-6.966, -4.486, 9.644], [-7.441, -9.776, 9.644], [-2.057, -2.645, 9.865], [-2.533, -7.934, 9.865], [-2.322, -5.294, 10.433], [-1.833, -0.007, 10.446], [-4.67, -3.445, 10.669], [-5.154, -8.765, 10.672], [-6.693, -1.866, 10.684], [-7.21, -7.196, 10.65], [-2.923, -3.766, 11.381], [-3.398, -9.078, 11.439], [-1.151, -1.529, 11.394], [-1.655, -6.843, 11.384], [-4.798, -1.539, 11.351], [-5.345, -6.871, 11.335], [-6.508, -3.791, 11.449], [-7.04, -9.093, 11.47], [-3.094, -1.863, 12.124], [-3.627, -7.133, 12.084], [-1.015, -3.434, 12.089], [-1.519, -8.733, 12.203], [-5.984, -5.372, 12.256], [-6.387, -10.646, 12.315], [-5.742, -2.753, 13.128], [-6.212, -7.967, 13.072], [-0.786, -0.784, 13.111], [-1.325, -6.034, 13.043], [-3.31, -4.396, 13.294], [-3.784, -9.715, 13.26], [-6.265, -1.04, 13.767], [-6.8, -6.26, 13.737], [-4.913, -3.869, 14.497], [-5.487, -9.329, 14.264], [-1.456, -4.034, 13.811], [-1.962, -9.277, 14.069], [-2.635, -1.065, 13.81], [-3.322, -6.297, 13.719], [-5.301, -11.386, 14.585], [-5.017, -5.873, 14.582], [-7.332, -4.737, 14.763], [-7.465, -9.911, 14.604], [-1.903, -2.502, 14.753], [-2.511, -7.584, 14.735], [-5.286, -6.048, 16.724], [-7.537, -7.667, 16.843], [-7.448, -10.474, 16.688], [-5.846, -3.016, 16.665], [-10.188, -7.356, 16.737], [-10.018, -10.084, 16.506], [-9.431, -12.725, 16.684], [-7.955, -4.959, 16.748], [-5.143, -8.873, 16.639], [-12.199, -11.68, 16.677], [-10.616, -4.094, 16.727], [-4.891, -4.38, 18.941], [-6.99, -6.237, 18.977], [-6.636, -9.192, 18.97], [-6.294, -12.05, 18.933], [-9.583, -5.388, 18.852], [-9.193, -8.343, 18.966], [-8.839, -11.146, 18.876], [-7.463, -3.364, 18.921], [-11.712, -7.297, 18.937], [-11.397, -10.187, 18.916], [-11.022, -13.018, 18.904], [-4.333, -2.839, 21.1], [-6.49, -4.763, 21.1], [-6.088, -7.648, 21.1], [-5.686, -10.533, 21.1], [-9.05, -3.801, 21.1], [-8.648, -6.686, 21.1], [-8.246, -9.572, 21.1], [-7.843, -12.457, 21.1], [-11.207, -5.725, 21.1], [-10.805, -8.61, 21.1], [-10.403, -11.495, 21.1], [-5.503, -6.045, 23.367], [-7.66, -7.969, 23.367], [-7.258, -10.854, 23.367], [-5.905, -3.16, 23.367], [-10.22, -7.007, 23.367], [-9.818, -9.892, 23.367], [-9.416, -12.778, 23.367], [-8.062, -5.084, 23.367], [-5.101, -8.93, 23.367], [-11.975, -11.816, 23.367], [-10.622, -4.122, 23.367]]}, "notes_on_the_results": {"warnings": ["Relaxed from where they part, the two sides would give 1.53 J/m². The work to part is less, since a side lies lower when it's relaxed as it was first made."]}, "run_times": ["search of a film's placings with PET-MAD (124 atoms): 135 s on 16 vCPUs (AMD EPYC).", "r²SCAN+rVV10 relaxation of a slab, 5 runs (44 to 124 atoms): 53 to 1,073 s each on 16 vCPUs (AMD EPYC).", "r²SCAN+rVV10 levels of a slab (124 atoms): 116 s on 16 vCPUs (AMD EPYC)."]}